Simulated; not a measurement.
{"formula": "KScH2As2O8", "space_group": "C2/c", "property": "relaxed structure and formation energy", "method": {"name": "r²SCAN", "program": "dft", "known_error": "On oxides and halides in our tests, it missed measured formation enthalpies by 0.07 eV per atom and volumes by 1% on average. Its competing phases and elements may have used any of our builds. Put on one zero, their energies agreed within 0.13 meV per atom in nine of ten, but about one magnetic run in fifty ended in another state."}, "notes": ["The hull is built from a list of measured and predicted phases of these elements, in the same method. Most of those were relaxed by a learned potential and then loosely by DFT, which in a few left the potential's cell as it was.", "In our tests the cohesive energies of 22 transition metals missed by 0.4 eV per atom on average, and a compound carries its elements' errors in proportion.", "A label such as O1 counts that element's sites, in the structure's order.", "Our list of phases has no other structure of this formula, so none was compared.", "The gap in r²SCAN is typically 20 to 30% too narrow, by our tests."], "structure": {"cell": {"a": 8.42, "b": 10.579, "c": 9.198, "beta": 109.72}, "sites": [["K", "4c", 0.25, 0.25, 0], ["Sc", "4e", 0, 0.1406, 0.25], ["H", "8f", 0.1837, 0.4857, 0.5444], ["As", "8f", 0.2235, 0.0968, 0.6393], ["O", "8f", 0.0523, 0.1363, 0.4899], ["O", "8f", 0.1389, 0.4867, 0.4297], ["O", "8f", 0.1824, 0.0031, 0.7696], ["O", "8f", 0.1832, 0.2742, 0.2656]], "relaxed_in": "r²SCAN", "before_relaxation": {"source": "a measured one from the Crystallography Open Database", "space_group": "C2/c", "cell": {"a": 8.349, "b": 10.59, "c": 9.189, "beta": 109.37}, "sites": [["K", "4c", 0.25, 0.25, 0], ["Sc", "4e", 0, 0.1385, 0.25], ["H", "8f", 0.165, 0.478, 0.513], ["As", "8f", 0.2251, 0.0991, 0.6392], ["O", "8f", 0.0541, 0.1367, 0.4896], ["O", "8f", 0.1338, 0.4808, 0.4288], ["O", "8f", 0.1836, 0.0031, 0.7668], ["O", "8f", 0.1846, 0.2721, 0.2653]]}}, "values": {"formation_energy_eV_per_atom": -1.91, "energy_above_hull_meV_per_atom": 0, "cohesive_energy_eV_per_atom": 4.63, "band_gap_eV": 4.93, "gap_is_direct": false, "least_direct_gap_eV": 4.99, "density_g_per_cm3": 3.13, "volume_Å3_per_atom": 13.77, "magnetic_order": "none", "dimensions_of_bonding": 3, "is_polar": false, "nearest_neighbours_Å": {"H–O": 0.99, "As–O": 1.67, "Sc–O": 2.06, "K–O": 2.7}, "neighbours": {"K": "8 O at 2.70 to 3.29 Å [2 more O at 3.82 Å]", "Sc": "6 O (2 at 2.06, 2 at 2.10 and 2 at 2.13 Å) [ScO₆ octahedron]", "H": "1 O at 0.99 Å, facing 1 O at 1.71 Å (O–H···O 161°)", "As": "4 O (2 at 1.67, 1 at 1.68 and 1 at 1.74 Å) [AsO₄ tetrahedron, angles 106 to 114°]", "O1 and O4": "1 As at 1.67 Å, 1 Sc at 2.06 to 2.10 Å (As–O–Sc 133 to 144°) and 1 K at 2.70 to 2.85 Å", "O2": "1 H at 0.99 Å, 1 As at 1.74 Å and 1 K at 2.94 Å", "O3": "1 As at 1.68 Å, 1 Sc at 2.13 Å (As–O–Sc 133°) and 1 K at 3.29 Å"}, "shortest_distances_of_other_pairs_Å": {"K–As": 3.63, "K–Sc": 3.78}, "lowest_mixture_of_other_formulas": [{"formula": "KScAs2O7", "space_group": "P-1", "share_of_atoms": 0.786, "formation_energy_eV_per_atom": -2.138, "structure_is_by_analogy": true}, {"formula": "H2O", "space_group": "Cmc2_1", "share_of_atoms": 0.214, "formation_energy_eV_per_atom": -1.045, "structure_is_from": "the Materials Project"}], "energy_above_that_mixture_meV_per_atom": -7}, "measured": ["Measured at an unlisted temperature: a = 8.349 Å, b = 10.590 Å, c = 9.189 Å and β = 109.37° (Schwendtner and Kolitsch, Acta Crystallographica C, 2004; COD 2014100). The relaxed volume is 0.6% larger. In the measured cell, the relaxed fractional coordinates put every atom but H within 0.08 Å of its measured place, and every H within 0.30 Å. A measured place of H is often rough, above all where it was found with X-rays, which hardly see H and put it too near the atom that it is bonded to.", "Measured: volume 13.69 Å³/atom (293 K, diffraction)."], "notes_on_the_results": {"notes": ["DFT reaches this structure both by itself and after a learned potential has taken the relaxation's first steps. No distortion of lower symmetry was looked for, except any that an order of spins or orbitals brings, so the crystal may be unstable against one.", "Through its 6 O, Sc shares corners with 6 As. Through its 4 O, As shares corners with 3 Sc. That count leaves out K.", "The formation energy is relative to bcc K, hcp Sc (ferromagnetic in r²SCAN, unlike the real metal; the moments lower that metal by about 40 meV per Sc atom), H₂ molecules, black As (not its usual form) and O₂ molecules.", "The relaxed crystal is itself among the listed phases, one from the Materials Project, and the Materials Project or the COD lists a sample in its space group.", "No moments survive from a start with parallel spins.", "The band gap is indirect, from the zone-boundary point k = (0, 1, 0) to Γ. The least direct gap lies at Γ. Here k is in the reciprocal axes of the conventional cell."]}, "run_times": {"relaxation_and_ground_state": ["r²SCAN single point, 3 runs (28 atoms): from 9 s (30 k-points, spin-polarised) to 10 s (96 k-points) on 16 vCPUs (AMD EPYC), summing to 29 s.", "r²SCAN relaxation, 2 runs (28 atoms): 13 s (30 k-points, 6 steps) and 15 s (18 k-points, 9 steps) on 16 vCPUs.", "r²SCAN single point with band energies, 2 runs (28 atoms, 30 k-points): 11 s (bands at 19 k-points) and 16 s (bands at 72 k-points) on 16 vCPUs (AMD EPYC).", "Together these used 22 vCPU-minutes."]}}